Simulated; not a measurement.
{"formula": "CuCrGeS4", "space_group": "Imma", "property": "refractive index and optical absorption", "method": {"name": "r²SCAN by independent particles, moved to HSE06's gap, without excitons, local fields, phonons or spin–orbit coupling", "program": "dft", "known_error": "We have no test on magnets, and in our tests on 54 other crystals with direct gaps over 1.2 eV, it missed the refractive index measured below the gap by 3% on average."}, "notes": ["HSE06 can open a false gap in a magnetic chalcogenide, pnictide or intermetallic compound of V, Cr, Fe, Co or Ni that is really a metal, or make a real gap far too wide: in one of our tests three times the measured one.", "The onsets share the error of HSE06's gap. In our tests on 44 magnetic insulators of 3d metals, HSE06 missed the measured gap, mostly an edge of absorption, by 0.7 eV on average, and was usually too wide.", "The remaining notes are on the crystal's structure and ground state.", "r²SCAN can choose the wrong magnetic order, or give one to a crystal that really has none."], "caution": "Some of these results are doubtful; see the notes after them.", "structure": {"cell": {"a": 7.017, "b": 7.063, "c": 9.866}, "sites": [["Cu", "4e", 0, 0.25, 0.6314], ["Cr", "4c", 0.25, 0.25, 0.25], ["Ge", "4a", 0, 0, 0], ["S", "8h", 0, 0.0179, 0.2426], ["S", "8i", 0.2396, 0.25, 0.0072]], "relaxed_in": "r²SCAN", "starting_structure": "a calculated one from the Alexandria database"}, "values": {"refractive_index_at_long_wavelengths": 3.31, "electronic_permittivity": 11.0, "refractive_index_at_589_nm": 3.79, "refractive_index_at_589_nm_by_polarisation": {"along a": 3.68, "along b": 3.78, "along c": 3.89}, "birefringence_at_long_wavelengths": 0.115, "birefringence_at_589_nm": 0.213, "abbe_number": null, "onset_of_direct_absorption_at_1_per_μm_eV": 0.89, "onset_above_band_gap_eV": 0.11, "onset_of_direct_absorption_at_10_per_μm_eV": 2.03, "direct_absorption_at_589_nm_per_μm": 12, "efficiency_of_an_ideal_solar_cell_0.5_μm_thick_by_direct_absorption_percent": 23.4}, "ground_state": {"method": "r²SCAN", "program": "dft", "energy_above_hull_meV_per_atom": 0, "magnetic_order": "antiferromagnetic"}, "notes_on_the_results": {"notes": ["Every transition is moved up by 0.48 eV, which makes the least direct gap 0.78 eV, as in HSE06. That is also its band gap.", "The transition across r²SCAN's least direct gap is forbidden or nearly so: its Kane energy 2|p|²/m is under 0.01 eV. The first transition at that point whose mean Kane energy is 1 eV or more lies 1.71 eV higher.", "Some polarisation reaches 1 per μm at 0.87 eV, and at 0.96 eV all of them do, a spread of 0.10 eV. By axis, it is first reached at 0.96 eV along a, 0.90 eV along b and 0.87 eV along c.", "Up to 8 eV, the mean ε₂, smoothed, has peaks of 2.6 at 1.2 eV, 10 at 3.1 eV and 9.0 at 6.5 eV.", "Light of 589 nm lies above the direct gap, so the index there is the real part of a complex one, which we haven't tested and which can change fast with the wavelength. The mean index rises by 0.1965 from 656 to 486 nm, for an Abbe number of 14.2, which doesn't count, since the crystal absorbs at or near those wavelengths.", "Sunlight (AM1.5G) offers 55.7 mA/cm² above the band gap of 0.78 eV, of which a film 500 nm thick on a mirror, with no reflection at its front, absorbs 51.2. With only the radiative loss of a perfect absorber with that gap, a film's efficiency would be 23.4%. That is as uncertain as the absorption near the edge.", "The shift exceeds the gap that it corrects, so the strength of the absorption near the edge is uncertain. Where that absorption is strong, the index is uncertain too, even at long wavelengths. In a magnet one shift for all transitions is crude, and those within an ion's own shell, which colour many such crystals, are missing.", "The remaining notes are on the crystal's structure and ground state.", "Without a U, the gap in r²SCAN of a compound with moments on an open d shell can be several times too narrow."]}, "run_times": {"this_property": ["HSE06 single point with band energies (28 atoms, 3×3×3 k-mesh, bands at 6 k-points, spin-polarised): 67 s on 32 vCPUs (AMD EPYC).", "PBEsol+U single point, 6 runs (28 atoms, 4 k-points, spin-polarised): 10 to 16 s each on 4 vCPUs (AMD EPYC), summing to 73 s.", "PBEsol+U search for the lowest filling of the orbitals (28 atoms, 4 k-points, spin-polarised, light settings): 9 s on 4 vCPUs (AMD EPYC).", "HSE06 single point with band energies (28 atoms, 3×3×3 k-mesh, bands at 6 k-points, spin-polarised): 7.5 min on 32 vCPUs (AMD EPYC).", "r²SCAN single point with independent-particle optics, 2 runs (28 atoms, 90 k-points, spin-polarised): 44 s (1 k-point for the optics, 54 empty bands) and 23 min (118 empty bands) on 16 vCPUs (AMD EPYC).", "Together these used 11 vCPU-hours."]}}